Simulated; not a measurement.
{"material": "amorphous Ti₈₂Al₁₈ oxide", "nominal_atomic_percent": {"Al": 6.19, "O": 65.64, "Ti": 28.18}, "how_its_cells_were_made": "The learned potential PET-MAD-S 1.6 cooled 6 melts of about 99 atoms (starting temperature 2800 to 3200 K) at 62 to 210 K/ps, with its pressure corrected to DFT's, to 45% of their starting temperature, and then to 300 K in a few ps. VASP, in r²SCAN+rVV10 without spin, then relaxed each glass's atoms and volume at 0 K. Springs kept the hot anions from pairing. So fast a quench leaves more disorder than a real glass has, and the composition may really crystallise or unmix.", "cell": "Number 3 of 6. One cell's values scatter about the glass's.", "atoms_in_the_cell": {"Al": 6, "O": 65, "Ti": 28}, "structure": {"method": "A learned potential's quench, last relaxed in r²SCAN+rVV10 by our DFT code.", "cubic_cell_side_angstrom": 10.421, "positions_angstrom": {"Al": [[8.06, 6.4, 1.12], [3.52, 2.29, 4.24], [1.35, 9.36, 3.41], [8.55, 2.31, 6.42], [0.72, 0.57, 5.52], [5.93, 10.35, 8.75]], "O": [[1.74, 9.44, 5.19], [6.89, 10.39, 10.34], [4.35, 2.31, 5.95], [0.06, 0.22, 3.87], [0.86, 6.45, 7.74], [7.2, 4.17, 2.62], [5.17, 0.3, 7.11], [8.46, 6.01, 4.79], [4.71, 9.12, 9.08], [5.24, 9.82, 4.44], [5.24, 1.62, 9.06], [5.87, 6.65, 9.05], [8.51, 8.12, 0.72], [3.04, 9.02, 2.87], [9.0, 0.11, 1.15], [6.29, 6.38, 1.31], [0.08, 4.35, 4.03], [6.89, 0.63, 2.5], [9.89, 8.03, 5.7], [10.19, 0.42, 9.55], [10.21, 2.11, 5.89], [0.42, 7.84, 3.25], [3.43, 6.38, 8.59], [4.15, 0.04, 0.89], [2.86, 3.95, 4.14], [8.46, 7.07, 7.63], [8.61, 5.46, 10.15], [7.96, 8.58, 3.26], [2.0, 1.72, 4.99], [3.81, 7.33, 0.54], [0.61, 7.24, 0.49], [6.05, 4.2, 10.06], [7.35, 8.81, 5.95], [9.16, 4.75, 7.88], [3.93, 5.27, 6.3], [5.61, 8.9, 2.05], [1.99, 6.66, 5.25], [9.99, 8.45, 8.93], [3.14, 1.22, 2.77], [8.13, 3.79, 5.51], [5.23, 1.88, 3.84], [0.86, 4.64, 1.59], [6.39, 6.42, 5.99], [1.27, 4.37, 9.38], [5.39, 2.25, 1.38], [0.94, 2.07, 1.43], [8.29, 2.34, 8.22], [0.93, 9.92, 1.7], [2.03, 9.59, 9.99], [2.87, 2.07, 10.36], [2.66, 6.35, 2.72], [4.76, 6.93, 4.01], [3.7, 3.53, 8.36], [3.62, 4.46, 0.53], [2.22, 1.05, 7.7], [7.47, 1.19, 5.68], [8.91, 2.42, 2.94], [8.04, 2.58, 0.23], [9.19, 6.09, 2.48], [4.64, 7.93, 6.67], [1.48, 4.19, 6.63], [6.66, 4.61, 7.68], [2.13, 8.68, 7.74], [7.73, 10.17, 8.17], [10.32, 10.14, 6.92]], "Ti": [[4.67, 2.92, 10.29], [7.93, 5.42, 6.56], [1.15, 10.19, 8.37], [7.31, 9.45, 1.65], [3.28, 8.24, 9.32], [8.7, 4.39, 3.76], [5.12, 5.91, 0.05], [3.34, 5.71, 4.56], [0.87, 6.34, 2.06], [10.09, 1.14, 2.3], [5.14, 6.21, 7.36], [5.76, 0.92, 5.44], [1.88, 3.67, 0.48], [4.92, 0.37, 2.56], [2.48, 0.61, 1.06], [2.43, 4.89, 8.01], [5.71, 8.14, 5.31], [4.07, 7.71, 2.37], [3.93, 1.8, 7.62], [7.2, 2.52, 1.92], [1.27, 7.95, 6.24], [10.18, 8.99, 0.29], [1.07, 3.36, 5.17], [9.85, 6.41, 8.76], [8.4, 0.92, 9.65], [7.79, 4.02, 9.12], [8.69, 8.91, 7.12], [9.15, 7.53, 4.0]]}}, "density": {"method": "The volume that VASP's r²SCAN+rVV10 gave after the learned potential's quench.", "known_error": "It was 4% from the measured density (root mean square) in 45 oxide glasses and dense films.", "g_per_cm3": 3.73}, "thermal_conductivity": {"method": "Calculated by the harmonic theory of Allen and Feldman, in r²SCAN+rVV10 without spin, by our plane-wave PAW DFT code. That relaxed the cell's atoms again at its volume, to 0.003 eV/Å, and found its force constants by perturbation theory, at 500 eV and Γ. They were interpolated to 4×4×4 wavevectors, with the long-ranged forces of the Born charges. A mode's diffusivity sums its couplings to the others by the heat flux, and we gave that sum's delta function a Gaussian's standard deviation of 1.3 meV, which is four spacings of the lower half of the modes. The modes have Bose–Einstein statistics, and the structure is frozen at every temperature. Anharmonicity, the long free paths of sound waves, any electrons' heat and a film's interfaces are left out.", "known_error": "It usually reads low, and it failed its check on films. For about 55 bulk oxide glasses at room temperature, it gave a median 0.8 of the measured value, and 0.65 to 1.1 for eight in ten. About a quarter of those were measured as diffusivities, which we multiplied by our own heat capacities. For 19 oxide and nitride films the median was 0.8 too, but that range was 0.5 to 1.6, and it predicted the changes between one laboratory's films no better than assuming none. In–Zn and In–Ga–Zn oxides read 0.45 to 0.75, and no oxide of Hf or Zr could be checked. Other temperatures are nearly unchecked, and the cold values can be much lower still, as Si₃N₄'s was at 100 K.", "at_300_k_w_per_m_k": 1.2, "along_x_y_and_z_at_300_k_w_per_m_k": [1.11, 1.21, 1.28], "by_temperature_w_per_m_k": {"100 K": 0.514, "150 K": 0.772, "200 K": 0.963, "250 K": 1.1, "300 K": 1.2, "400 K": 1.33, "500 K": 1.4, "600 K": 1.44}}, "dielectric_response": {"method": "Perturbation theory in r²SCAN+rVV10 by our DFT code, on a shifted 2×2×2 mesh, with the ions' part from the harmonic modes at Γ. One soft mode can dominate that part in a cell.", "known_error": "These weren't themselves checked against measurements. In 356 oxide cells both constants were a median 2% above those of a method in VASP, whose static constant erred by about 25% against measured oxides. That one was 1.6 to 1.8 times too high for five of nine films with much La or Zr, and only 0.4 to 0.6 of the four highest measured constants, those of Nb₂O₅, SrTa₂O₆, LaLuO₃ and a bismuth borate.", "electronic_dielectric_constant": 4.95, "static_dielectric_constant": 23.0, "mean_born_charges_e": {"Al": 3.32, "O": -2.47, "Ti": 5.01}}, "notes_on_the_results": {"remarks": ["1 of the 6 melts showed Bragg peaks at first, and ended amorphous only when cooled again, faster."]}, "run_times": ["r²SCAN+rVV10 relaxation, perturbation theory with a field and Allen–Feldman sums in our DFT code (99 atoms): 551 s on 16 vCPUs (AMD EPYC)."]}